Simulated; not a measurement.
{"material": "Fm-3m ScSe(100) on I4₁/amd Mo₂N(001)", "family": "joints between two conductors", "design": {"substrate": "Mo2N", "film": "ScSe", "fit": 1}, "method": "One abrupt interface between two stoichiometric slabs in vacuum, at 0 K, with the film strained to the substrate. Indices are on the axes of each space group's standard setting. Each crystal was relaxed beforehand in r²SCAN+rVV10 in VASP. The learned potential PET-MAD ranked its faces and endings, and with D3 chose the arrangement, and but for magnetic metals and some other magnets set the film's thinning and inner displacements and each slab's far face, which DFT holds as they are. r²SCAN+rVV10 in our DFT code (PAW, 480 eV, dipole correction) relaxed up to 6 Å on each side of the interface, and the same atoms of each slab alone, for up to three pairs of endings. The values are those of the pair with the highest work of separation less the cost of its two cuts, which is the potential's less what the bare slabs gain in DFT.", "check_against_measurements": {"summary": "The works were compared with published values for 30 pairs. The 6 pairs of solid elements, whose values rest on estimated surface energies, were 0.27 J/m² off (root mean square), but the 24 of a metal on a carbide, nitride or boride, mostly measured as liquid drops and then raised by 28% (the median by which the solid metals' calculated surface energies exceed their liquids' measured surface tensions), were 1.3 J/m² too high on average, and their differences hardly beat predicting none (1.15 against 1.26 J/m²). The work functions of 41 faces, nearly all of elements, were 0.31 eV off, and 0.11 eV too low on average. Works between other compounds, and the distance, are unchecked. About a fifth of the library was added after this comparison: most of its magnets, ordered alloys and semimetals, every crystal of over 24 atoms, and those with Pr, Nd or a noble gas.", "properties": {"work of separation": {"bar": "missed, with an error in a change of 1.18 J/m², against a bar of 0.45 and 1.44 for predicting no change", "least_change_taken_as_resolved": "1.45 J/m²"}, "contact potential": {"bar": "missed, with an error in a change of 0.41 eV, against a bar of 0.30 and 0.82 for predicting no change", "least_change_taken_as_resolved": "0.45 eV"}}}, "warnings": ["Nothing tests how far the two crystals would react in time, or whether this interface could be grown. Other faces, endings or oxygen contents can give very different values."], "substrate": {"formula": "Mo2N", "space_group": "I4_1/amd", "lattice_lengths_A": [4.255, 4.255, 7.913], "face": "(001)", "cells_in_the_ending": 1, "outer_planes_before_relaxing": "Mo₂N, Mo₂N at 2.1 Å", "on_the_relaxed_bare_face": "each element's outermost atom lies at a depth of 0.0 Å for N and 0.3 Å for Mo", "bare_work_function_eV": 3.76}, "film": {"formula": "ScSe", "space_group": "Fm-3m", "lattice_lengths_A": [5.454, 5.454, 5.454], "face": "(100)", "cells_in_the_ending": 1, "outer_planes_before_relaxing": "ScSe, ScSe at 2.7 Å", "on_the_relaxed_bare_face": "each element's outermost atom lies at a depth of 0.0 Å for Se and 0.5 Å for Sc", "note": "The lattice lengths are the unstrained crystal's, and the bare levels the strained film's.", "bare_work_function_eV": 3.19}, "fit": "5 cells of ScSe(100) on 4 of Mo₂N(001), with [031] along [100], in 72.4 Å² and 122 atoms; the film is strained by −1.3% and −1.3% in the plane and +0.6% along its normal", "values": {"work_of_separation_J_per_m2": 1.58, "shortest_distance_across_A": 2.3, "contact_potential_eV": -0.57}, "standard_errors": {}, "definitions": {"work_of_separation_J_per_m2": "The energy to part the interface into two relaxed slabs, with the film still strained.", "shortest_distance_across_A": "The shortest distance between an atom of the substrate and one of the film.", "contact_potential_eV": "The film's work function less the substrate's, on the bare faces that join."}, "search": ["the learned potential PET-MAD, with D3's dispersion, relaxed 32 placings, and has a work of separation of 1.85 J/m² for this one", "Mo₂N ends, before relaxing and in one cell of its face, in Mo₂N, Mo₂N at 2.1 Å", "ScSe ends, before relaxing and in one cell of its face, in ScSe, ScSe at 2.7 Å"], "other_endings": [], "bonding": "shortest distance across 2.30 Å (Sc–N, the film's atom first); contacts within 1.17 times their covalent radii and 0.7 Å of both atoms' shortest: Sc–N 5.5 per nm² at 2.30–2.33 Å, Sc–Mo 11.0 per nm² at 2.70–3.27 Å, Se–Mo 5.5 per nm² at 2.81–2.86 Å", "structure": {"cell_A": [[8.51, 0.0, 0.0], [0.0, 8.51, 0.0], [0.0, 0.0, 38.4]], "symbols": "Mo N Mo Mo N Mo Mo N Mo Mo N Mo Mo N Mo Mo N Mo Mo N Mo Mo N Mo Mo N Mo Mo N Mo Mo N Mo Mo N Mo Mo N Mo Mo N Mo Mo N Mo Mo N Mo Mo N Mo Mo N Mo Mo N Mo Mo N Mo Mo N Mo Mo N Mo Mo N Mo Mo N Mo Sc Se Sc Se Sc Se Sc Se Sc Se Sc Se Sc Se Sc Se Sc Se Sc Se Sc Se Sc Se Sc Se Sc Se Sc Se Sc Se Sc Se Sc Se Sc Se Sc Se Sc Se Sc Se Sc Se Sc Se Sc Se", "substrate_atoms": 72, "positions_from_the_learned_potential_A": [[2.1, 2.26, 7.66], [8.48, 2.05, 7.36], [4.24, 4.22, 7.7], [2.1, 0.01, 9.41], [2.09, 2.11, 9.65], [4.23, 2.08, 9.53], [8.48, 0.02, 11.46], [2.08, 0.0, 11.54], [2.14, 2.13, 11.72], [8.5, 2.13, 13.34], [0.1, 8.51, 13.56], [2.2, 4.24, 13.61], [2.18, 2.14, 15.52], [0.08, 2.14, 15.43], [4.31, 4.26, 15.67], [2.21, 8.42, 17.27], [2.07, 2.0, 17.61], [4.14, 2.06, 17.37], [2.1, 6.51, 7.66], [8.48, 6.31, 7.36], [4.24, 8.48, 7.7], [2.1, 4.26, 9.41], [2.09, 6.36, 9.65], [4.23, 6.33, 9.53], [8.48, 4.28, 11.46], [2.08, 4.26, 11.54], [2.14, 6.39, 11.72], [8.49, 6.38, 13.34], [0.09, 4.25, 13.58], [2.2, 0.01, 13.59], [2.17, 6.28, 15.57], [0.06, 6.37, 15.42], [4.32, 0.01, 15.6], [2.16, 4.19, 17.5], [2.33, 6.34, 17.64], [4.45, 6.52, 17.37], [6.36, 2.26, 7.66], [4.23, 2.05, 7.36], [8.5, 4.22, 7.7], [6.36, 0.01, 9.41], [6.34, 2.11, 9.65], [8.48, 2.08, 9.53], [4.22, 0.02, 11.46], [6.33, 0.0, 11.54], [6.4, 2.13, 11.72], [4.23, 2.13, 13.32], [4.36, 0.0, 13.51], [6.45, 4.27, 13.61], [6.47, 2.21, 15.58], [4.36, 2.15, 15.35], [0.06, 4.26, 15.73], [6.43, 0.09, 17.3], [6.28, 2.16, 17.65], [8.44, 2.19, 17.52], [6.36, 6.51, 7.66], [4.23, 6.31, 7.36], [8.5, 8.48, 7.7], [6.36, 4.26, 9.41], [6.34, 6.36, 9.65], [8.48, 6.33, 9.53], [4.22, 4.28, 11.46], [6.33, 4.26, 11.54], [6.4, 6.39, 11.72], [4.25, 6.39, 13.32], [4.34, 4.25, 13.54], [6.47, 8.5, 13.59], [6.45, 6.36, 15.55], [4.31, 6.36, 15.35], [0.05, 0.0, 15.69], [6.47, 4.32, 17.51], [6.53, 6.5, 17.64], [0.16, 6.34, 17.52], [1.78, 0.82, 30.65], [0.93, 6.77, 31.04], [0.93, 6.77, 28.25], [1.78, 0.81, 28.08], [1.78, 0.82, 25.42], [0.93, 6.78, 25.42], [0.91, 6.77, 22.77], [1.8, 0.83, 22.67], [1.95, 1.1, 19.73], [0.71, 6.93, 20.1], [3.48, 5.92, 30.65], [2.63, 3.37, 31.04], [2.63, 3.37, 28.25], [3.48, 5.92, 28.08], [3.48, 5.93, 25.42], [2.63, 3.38, 25.42], [2.63, 3.4, 22.74], [3.47, 5.95, 22.67], [3.15, 6.1, 19.8], [2.76, 3.57, 20.04], [6.89, 7.63, 30.65], [6.03, 5.07, 31.04], [6.03, 5.07, 28.25], [6.88, 7.62, 28.08], [6.89, 7.63, 25.42], [6.03, 5.08, 25.42], [6.04, 5.05, 22.76], [6.86, 7.62, 22.67], [6.69, 7.36, 19.75], [5.92, 4.87, 20.08], [0.08, 4.22, 30.65], [7.74, 1.67, 31.04], [7.74, 1.66, 28.25], [0.08, 4.22, 28.08], [0.08, 4.23, 25.42], [7.74, 1.68, 25.42], [7.77, 1.67, 22.76], [0.08, 4.22, 22.69], [0.08, 4.24, 19.8], [7.94, 1.53, 20.09], [5.19, 2.52, 30.65], [4.33, 8.48, 31.04], [4.33, 8.47, 28.25], [5.18, 2.52, 28.08], [5.18, 2.53, 25.42], [4.33, 8.48, 25.42], [4.33, 8.47, 22.64], [5.19, 2.49, 22.67], [5.5, 2.33, 19.79], [4.32, 8.47, 19.81]], "relaxed_positions_A": [[2.1, 2.26, 7.66], [8.48, 2.05, 7.36], [4.24, 4.22, 7.7], [2.1, 0.01, 9.41], [2.09, 2.11, 9.65], [4.23, 2.08, 9.53], [8.48, 0.02, 11.46], [2.08, 0.0, 11.54], [2.14, 2.13, 11.72], [8.48, 2.13, 13.38], [0.01, 8.51, 13.56], [2.13, 4.23, 13.62], [2.11, 2.13, 15.54], [0.02, 2.14, 15.47], [4.29, 4.26, 15.67], [2.19, 8.4, 17.33], [2.06, 2.0, 17.69], [4.07, 2.14, 17.39], [2.1, 6.51, 7.66], [8.48, 6.31, 7.36], [4.24, 8.48, 7.7], [2.1, 4.26, 9.41], [2.09, 6.36, 9.65], [4.23, 6.33, 9.53], [8.48, 4.28, 11.46], [2.08, 4.26, 11.54], [2.14, 6.39, 11.72], [8.53, 6.38, 13.36], [0.0, 4.25, 13.58], [2.13, 0.0, 13.63], [2.13, 6.32, 15.51], [-0.02, 6.37, 15.45], [4.27, -0.01, 15.62], [2.14, 4.24, 17.52], [2.27, 6.35, 17.63], [4.46, 6.4, 17.39], [6.36, 2.26, 7.66], [4.23, 2.05, 7.36], [8.5, 4.22, 7.7], [6.36, 0.01, 9.41], [6.34, 2.11, 9.65], [8.48, 2.08, 9.53], [4.22, 0.02, 11.46], [6.33, 0.0, 11.54], [6.4, 2.13, 11.72], [4.26, 2.13, 13.32], [4.26, -0.0, 13.51], [6.4, 4.25, 13.62], [6.38, 2.17, 15.47], [4.29, 2.14, 15.37], [0.02, 4.25, 15.76], [6.36, 0.1, 17.32], [6.28, 2.15, 17.59], [8.49, 2.15, 17.54], [6.36, 6.51, 7.66], [4.23, 6.31, 7.36], [8.5, 8.48, 7.7], [6.36, 4.26, 9.41], [6.34, 6.36, 9.65], [8.48, 6.33, 9.53], [4.22, 4.28, 11.46], [6.33, 4.26, 11.54], [6.4, 6.39, 11.72], [4.25, 6.38, 13.32], [4.26, 4.26, 13.54], [6.41, 8.52, 13.63], [6.41, 6.36, 15.54], [4.22, 6.37, 15.36], [0.03, -0.0, 15.69], [6.4, 4.27, 17.52], [6.48, 6.49, 17.68], [0.07, 6.38, 17.52], [1.74, 0.82, 30.93], [0.89, 6.78, 31.32], [0.88, 6.78, 28.52], [1.73, 0.82, 28.36], [1.74, 0.83, 25.7], [0.88, 6.79, 25.7], [0.86, 6.78, 22.98], [1.74, 0.84, 22.92], [1.94, 1.01, 19.79], [0.66, 6.89, 20.27], [3.44, 5.93, 30.93], [2.59, 3.38, 31.32], [2.59, 3.37, 28.52], [3.44, 5.93, 28.36], [3.44, 5.94, 25.7], [2.59, 3.38, 25.7], [2.58, 3.41, 22.95], [3.43, 5.95, 22.91], [3.15, 6.17, 19.74], [2.69, 3.57, 20.22], [6.84, 7.63, 30.93], [5.99, 5.08, 31.32], [5.99, 5.07, 28.52], [6.84, 7.63, 28.36], [6.84, 7.64, 25.7], [5.99, 5.09, 25.7], [6.0, 5.06, 22.95], [6.83, 7.63, 22.92], [6.61, 7.45, 19.76], [5.89, 4.88, 20.22], [0.04, 4.23, 30.93], [7.69, 1.67, 31.32], [7.69, 1.67, 28.52], [0.03, 4.22, 28.36], [0.03, 4.23, 25.7], [7.69, 1.68, 25.7], [7.71, 1.69, 22.98], [0.03, 4.24, 22.9], [0.04, 4.23, 19.99], [7.91, 1.58, 20.26], [5.14, 2.53, 30.93], [4.29, 8.48, 31.32], [4.29, 8.48, 28.52], [5.14, 2.52, 28.36], [5.14, 2.53, 25.7], [4.29, 8.49, 25.7], [4.29, 8.49, 23.06], [5.15, 2.52, 22.91], [5.42, 2.29, 19.72], [4.28, 8.49, 20.45]], "largest_force_eV_per_A": 0.06}, "run_times": ["structure search with the learned potential PET-MAD and D3 (122 atoms): 226 s on 16 vCPUs (AMD EPYC).", "r²SCAN+rVV10 relaxation of a slab in our DFT code, 3 runs (50 to 122 atoms): 44 to 666 s each on 16 vCPUs (AMD EPYC).", "r²SCAN+rVV10 single point of a slab in our DFT code, 3 runs (50 to 122 atoms): 22 to 199 s each on 16 vCPUs (AMD EPYC)."]}